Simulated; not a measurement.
{"formula": "MgS", "space_group": "R3m", "property": "point defect", "of": {"defect": "Nd on Mg's site", "site": ["Mg", "3a", 0, 0, 0.2217]}, "method": {"name": "HSE06 supercell at one k-point, with the atoms held where r²SCAN left them after a search in PBEsol, and corrected for its size, with the 4f electrons of Nd held in the core, as many as Nd³⁺ has", "program": "VASP 6.6.1, with our DFT code for the band gap and the permittivities, and pydefect 0.10.1 for the correction", "known_error": "This sort of defect wasn't checked systematically, but donors' levels deeper than 0.1 eV were 0.3 eV from measured ones on average, and anion vacancies' 0.5 eV; any level at which the 4f shell of Nd gains or loses an electron is missing, and so is any charge that needs one."}, "notes": ["The 4f electrons of Nd are held in the core, so any band edge, level or trapping that they would bring is left out.", "Only the nearest neighbours are listed, so longer bonds may be left out.", "The remaining notes are on the crystal's structure and ground state.", "The gap in r²SCAN is typically 20 to 30% too narrow, by our tests."], "caution": "Some of these results are doubtful; see the notes after them.", "values": {"host_band_gap_eV": 4.53, "stable_charges": [1, 0], "further_charges_may_be_stable": true, "transition_levels": [{"charges": "+1/0", "above_valence_band_eV": null, "below_conduction_band_eV": null}]}, "structure": {"cell": {"a": 4.019, "c": 29.198}, "sites": [["Mg", "3a", 0, 0, 0], ["Mg", "3a", 0, 0, 0.2217], ["Mg", "3a", 0, 0, 0.4442], ["S", "3a", 0, 0, 0.084], ["S", "3a", 0, 0, 0.306], ["S", "3a", 0, 0, 0.5282]], "relaxed_in": "r²SCAN", "starting_structure": "a calculated one from the Alexandria database"}, "ground_state": {"method": "r²SCAN", "program": "our DFT code", "energy_above_hull_meV_per_atom": 26, "magnetic_order": "none"}, "notes_on_the_results": {"notes": ["Charges from +1 to −3 were calculated, in a supercell of 48 atoms whose images lie 10.6 Å apart. There, at one mean-value k-point, away from Γ, VASP relaxed 22 defect structures with PBEsol, and then, with r²SCAN, the best at each charge that the defect held. A relaxation stops, often at its first step in the second functional, once it is predicted to gain under 4 meV more in the first or 8 meV in the second, and that gain is counted. One that runs out of steps may have up to 50 meV left. The size correction (after Kumagai and Oba) uses a static permittivity of 6.2 to 6.5 by axis. Of three sites it is on the one that is lowest at a charge of +1, by 0.04 and 0.16 eV in PBEsol. Its other charges were started only there, and on another site its levels may differ.", "VASP then ran HSE06 on two of the defect's structures and on the perfect cell, with the atoms held. Those are the states that were stable in r²SCAN or might become so, and the hybrid hasn't tested any other charge. The valence-band top is the perfect cell's highest level, moved by r²SCAN's step from its k-point to the true top, and the gap of 4.5 eV is HSE06's by our DFT code.", "As the Fermi level rises through the gap, the defect's charge goes from +1 to 0. (+1/0) isn't settled: at a charge of 0, the study in r²SCAN, with self-interaction taken out, traps its electron, and the hybrid binds it less than that study does, and by under 0.6 eV if at all, on a structure from that study. It isn't known whether the defect can turn negative.", "Counting from the valence-band top, the study from r²SCAN's energies, in the same gap, has (+1/0) at 3.53 eV. That study's energy at a charge of 0 isn't plain r²SCAN's, whose self-interaction tends to spread a carrier. The trapped electron's energy is taken from its orbital, as calculated in the same structure without that carrier. Not all of that study's levels are settled.", "At a charge of +1, it has 4 S at 2.69 to 2.78 Å, where Mg had 4 S at 2.45 Å, and lies 0.4 Å off the site.", "With self-interaction taken out, the study in r²SCAN traps an electron 1.00 eV from the conduction-band bottom, at a charge of 0. Methods can differ by half an eV or more on such a carrier, even on one structure.", "These further numbers aren't settled. A state at a charge of 0 isn't counted, since a carrier is bound less than in r²SCAN with its self-interaction taken out. If it is counted, then by HSE06's own states, at +1 and 0, (+1/0) lies 0.39 eV below the conduction-band bottom.", "No starting structure put a second electron into the first one's distortion, so a state with two may lie lower than any here, which would deepen its level or add one.", "HSE06 often makes so wide a gap too narrow, by a few tenths of an eV or, in the widest, by over 2 eV, so levels may lie further from one edge or both than is given, and one just inside the true gap may be missed.", "The remaining notes are on the crystal's structure and ground state.", "The crystal lies 26 meV per atom above another structure of this formula, a measured one (COD 9008672) in space group Fm-3m."]}, "run_times": {"this_property": ["Our DFT code, r²SCAN single point (6 atoms, 100 k-points): 4 s on 4 vCPUs (AMD EPYC).", "Our DFT code, HSE06 single point with band energies (6 atoms, 49 k-points, bands at 1 k-point): 17 s on 16 vCPUs (AMD EPYC).", "Our DFT code, r²SCAN single point with band energies (6 atoms, 147 k-points, bands at 4 k-points): 5 s on 4 vCPUs (AMD EPYC).", "Our DFT code, r²SCAN DFPT Γ-point phonons, permittivity and Born charges with their ground state (6 atoms, 100 k-points, further k-points of its own for the field's response): 11 s on 16 vCPUs (AMD EPYC).", "pydefect, finite-size charge corrections, 33 runs: 2 to 3 s each on 4 vCPUs, summing to 72 s.", "Its runs, timed or not, include those on the perfect crystal, and the semilocal search for the defect's structures."]}}